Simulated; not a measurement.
{"formula": "NiPt3O6", "space_group": "Cmmm", "property": "relaxed structure and formation energy", "method": {"name": "r²SCAN+U (U = 2.4 eV on Ni)", "program": "our DFT code", "known_error": "On oxides and halides with a U in our tests, it missed measured formation enthalpies by 0.03 eV per atom and volumes by 1% on average. Its competing phases and elements may have used any of our builds. Put on one zero, their energies agreed within 0.13 meV per atom in nine of ten, but about one magnetic run in fifty ended in another state."}, "notes": ["The values with spin–orbit coupling rest on a further run, with no atom moved and the spins started along c. All the others leave it out. In our tests on six compounds, our DFT code and VASP differed by 0.01 eV per atom on average in the coupling's effect on the formation energy.", "The hull is built from a list of measured and predicted phases of these elements, in the same method. Most of those were relaxed by a learned potential and then loosely by DFT, which in a few left the potential's cell as it was.", "The energies of the metals with a U, and of O₂, F₂ and Cl₂, each have a shift that is fitted to measured formation enthalpies.", "A label such as Pt1 counts that element's sites, in the structure's order.", "The formation energy is relative to Ni's fitted energy, fcc Pt and O₂'s fitted energy.", "The relaxed crystal is itself among the listed phases, one from the Materials Project.", "Its gap is called direct or indirect in the zone of the magnetic cell, which is twice as large as the crystal's primitive cell and folds its bands.", "In our tests on oxides of divalent Mn or Ni, the gap in r²SCAN with a U was mostly too narrow, by up to 1.8 eV.", "r²SCAN+U can choose the wrong magnetic order, or give one to a crystal that really has none."], "caution": "Some of these results are doubtful; see the notes after them.", "structure": {"cell": {"a": 7.145, "b": 9.889, "c": 3.159}, "sites": [["Ni", "2a", 0, 0, 0], ["Pt", "2b", 0.5, 0, 0], ["Pt", "4f", 0.25, 0.25, 0.5], ["O", "4j", 0, 0.147, 0.5], ["O", "8p", 0.2104, 0.3727, 0]], "relaxed_in": "r²SCAN+U (U = 2.4 eV on Ni)", "before_relaxation": {"source": "a calculated one from the Materials Project", "space_group": "Cmmm", "cell": {"a": 7.15, "b": 9.898, "c": 3.163}, "sites": [["Ni", "2a", 0, 0, 0], ["Pt", "2b", 0.5, 0, 0], ["Pt", "4f", 0.25, 0.25, 0.5], ["O", "4j", 0, 0.1454, 0.5], ["O", "8p", 0.211, 0.3731, 0]]}}, "values": {"formation_energy_eV_per_atom": -0.824, "energy_above_hull_meV_per_atom": 0, "band_gap_eV": 0.48, "gap_is_direct": false, "least_direct_gap_eV": 0.52, "density_g_per_cm3": 11.01, "volume_Å3_per_atom": 11.16, "magnetic_order": "antiferromagnetic", "kind_of_order_is_decided_in_this_method": true, "net_moment_μB_per_formula_unit": 0.0, "formation_energy_with_spin_orbit_eV_per_atom": -0.835, "band_gap_with_spin_orbit_eV": 0.4, "dimensions_of_bonding": 3, "is_polar": false, "nearest_neighbours_Å": {"Pt–O": 1.96, "Ni–O": 2.15}, "neighbours": {"Ni": "8 O (4 at 2.15 and 4 at 2.42 Å) [distorted NiO₈ cube]", "Pt1": "4 O at 1.96 Å [PtO₄ square, angles 80 to 100°]", "Pt2": "6 O (4 at 2.01 and 2 at 2.06 Å) [PtO₆ octahedron, angles 77 to 103°]", "O1": "2 Pt at 2.06 Å and 2 Ni at 2.15 Å", "O2": "3 Pt (1 at 1.96 and 2 at 2.01 Å) and 1 Ni at 2.42 Å"}, "shortest_distances_of_other_pairs_Å": {"Ni–Ni": 3.16, "Pt–Pt": 3.16, "Ni–Pt": 3.43}, "lowest_mixture_of_other_formulas": [{"formula": "PtO2", "space_group": "Pnnm", "share_of_atoms": 0.45, "formation_energy_eV_per_atom": -0.724, "structure_is_from": "the Materials Project"}, {"formula": "Pt3O4", "space_group": "Pm-3n", "share_of_atoms": 0.35, "formation_energy_eV_per_atom": -0.66, "structure_is_from": "the Materials Project"}, {"formula": "NiO", "space_group": "Fm-3m", "share_of_atoms": 0.2, "formation_energy_eV_per_atom": -1.234, "structure_is_from": "the Materials Project"}], "energy_above_that_mixture_meV_per_atom": -21}, "notes_on_the_results": {"notes": ["A learned potential took the relaxation's first steps, and DFT finished it. Its relaxation looked for no distortion of lower symmetry, except any that an order of spins or orbitals brings. A separate calculation of its harmonic phonons, in the same method, gave an imaginary mode. That may mean that the crystal would distort at 0 K, but in a metal or a magnet it can also be only an error of that calculation. These values are for the structure as given.", "Through its 8 O, Ni shares edges with 2 Ni and 10 Pt. Through its 4 O, Pt1 shares edges with 2 Ni, and corners with 8 Pt (Pt–O–Pt 120°). Through its 6 O, Pt2 shares edges with 4 Ni and 2 Pt, and corners with 6 Pt (Pt–O–Pt 120 to 121°).", "Another structure of this formula, one from the Materials Project in space group Pbam, lies 3 meV per atom below the crystal, which counts as a tie, and has nearly the same volume.", "Occupations of the d shells' natural orbitals, out of 1 for each spin, with U = 2.4 eV on Ni: Ni, majority 1.00 × 4, 0.99 and minority 1.00 × 2, 0.99, 0.15, 0.09."]}, "run_times": {"relaxation_and_ground_state": ["Our DFT code, r²SCAN+U single point, 16 runs: from 6 s (10 atoms, 150 k-points, light settings) to 36 s (20 atoms, 180 k-points, spin-polarised) on 4 vCPUs, summing to 4.1 min.", "Our DFT code, r²SCAN+U single point, 4 runs (spin-polarised, light settings): from 9 s (20 atoms, 80 k-points) to 38 s (40 atoms, 48 k-points) on 16 vCPUs, summing to 88 s.", "Our DFT code, r²SCAN+U relaxation (10 atoms, 150 k-points, spin-polarised, 6 steps): 28 s on 4 vCPUs (AMD EPYC).", "Our DFT code, r²SCAN+U single point with band energies, 3 runs (20 atoms, spin-polarised): from 16 s (72 k-points, bands at 11 k-points) to 2.7 min (180 k-points, bands at 103 k-points) on 4 vCPUs, summing to 3.6 min.", "Our DFT code, r²SCAN+U+SOC single point with band energies (20 atoms, 72 k-points, bands at 11 k-points): 9.5 min on 4 vCPUs (Intel Xeon 6975P-C).", "Together these used 94 vCPU-minutes."]}}